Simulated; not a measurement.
{"formula": "Ba2V2Te2O11", "space_group": "P2_1/m", "property": "surface energy and band edges", "of": {"face": "(1 0 0)", "termination": "2 O, with 2 Ba at 0.38 Å beneath it as cut"}, "method": {"name": "r²SCAN on a slab, with HSE06 for the band edges that are marked so", "program": "dft", "known_error": "In our tests on ten faces, ionisation energies were on average 0.4 eV off in HSE06 and 0.8 in r²SCAN, and up to 1.1 and 1.7 too low (MgO), and seven faces' affinities 0.3 and 0.4 eV off on average, and up to 0.9 and 1.2; the surface energy is untested."}, "notes": ["The band edges are the crystal's own, and leave out the face's states in the gap.", "The cut breaks 16.2 Ba–O (2.86 to 3.02 Å) bonds per nm², for the two new faces together.", "The slab is bare and stoichiometric. A learned potential (PET-OMat) chose its cut and starting positions, from which r²SCAN relaxed it, with its middle held. A reconstruction may have been missed.", "The values leave out spin–orbit coupling.", "The remaining notes are on the crystal's structure and ground state.", "In our tests on thirteen oxides of pentavalent V, the gap in r²SCAN was from 13% narrower than the measured one to 30% wider, and more often wider."], "structure": {"cell": {"a": 7.525, "b": 7.684, "c": 9.629, "beta": 93.81}, "sites": [["Ba", "2e", 0.1313, 0.25, 0.3556], ["Ba", "2e", 0.8662, 0.25, 0.9275], ["V", "2e", 0.3887, 0.25, 0.0754], ["V", "2e", 0.6854, 0.25, 0.5131], ["Te", "4f", 0.289, 0.0359, 0.7382], ["O", "2e", 0.1959, 0.25, 0.6464], ["O", "2e", 0.3385, 0.25, 0.8896], ["O", "2e", 0.4846, 0.25, 0.4346], ["O", "2e", 0.6145, 0.25, 0.1175], ["O", "2e", 0.6787, 0.25, 0.6832], ["O", "4f", 0.082, 0.5195, 0.8195], ["O", "4f", 0.1949, 0.5676, 0.5507], ["O", "4f", 0.2957, 0.0751, 0.1422]], "relaxed_in": "r²SCAN", "starting_structure": "a measured one from the Crystallography Open Database", "slab": {"atoms": 102, "thickness_A": 22.5, "surface_cell": {"a": 7.68, "b": 9.63, "gamma": 90.0}}}, "values": {"surface_energy_J_per_m2": 0.53, "ionisation_energy_eV": 5.86, "electron_affinity_eV": 2.31, "ionisation_energy_hse06_eV": 6.46, "electron_affinity_hse06_eV": 1.88, "gap_at_face_eV": 3.45, "filled_surface_states_above_valence_top_eV": 0.1, "tensile_surface_stress_averaged_over_directions_N_per_m": -0.3, "outer_atoms_move_out_from_slab_middle_A": {"O": -0.06}}, "ground_state": {"method": "r²SCAN", "program": "dft", "energy_above_hull_meV_per_atom": 2, "magnetic_order": "none"}, "notes_on_the_results": {"notes": ["Another cut of this face gives 0.54 J/m²."]}, "run_times": {"this_property": ["The learned potential PET-OMat, first guess at the structure, which DFT may not use (34 atoms): 15 s on 4 vCPUs (AMD EPYC).", "The learned potential PET-OMat, screening and relaxations of candidate slabs, 5 runs: from 3.3 min (at most 128 atoms, 1 face) to 24 min (at most 128 atoms, 13 faces) on 16 vCPUs (AMD EPYC), summing to 41 min.", "r²SCAN relaxation in a fixed cell (68 atoms, 9 k-points, cell with vacuum, 10 steps): 6 s on one H100 GPU.", "r²SCAN relaxation in a fixed cell, 5 runs (cell with vacuum): from 31 s (68 atoms, 6 k-points, 9 steps) to 90 s (102 atoms, 9 k-points, 8 steps) on 16 vCPUs (AMD EPYC), summing to 5.6 min.", "r²SCAN relaxation in a fixed cell (68 atoms, 6 k-points, cell with vacuum, 10 steps): 6.1 min on 4 vCPUs (Intel Xeon Platinum 8259CL).", "r²SCAN single point, 6 runs: from 26 s (34 atoms, 3×3×3 k-mesh) to 3.0 min (68 atoms, 9 k-points, cell with vacuum) on 4 vCPUs, summing to 8.8 min.", "r²SCAN single point, 7 runs (cell with vacuum): from 18 s (68 atoms, 4 k-points) to 45 s (102 atoms, 9 k-points) on 16 vCPUs (AMD EPYC), summing to 3.7 min.", "r²SCAN single point with band energies, 3 runs (102 atoms, 9 k-points, cell with vacuum): from 99 s to 1.8 min (both of those: bands at 14 k-points) on 16 vCPUs (AMD EPYC), summing to 5.1 min.", "r²SCAN single point with band energies, 2 runs (34 atoms, bands at 1 k-point): 14 s (12 k-points) and 17 s (18 k-points) on 4 vCPUs (AMD EPYC).", "HSE06 single point with band energies (34 atoms, 12 k-points, bands at 2 k-points): 38 s on 16 vCPUs (AMD EPYC).", "HSE06 single point, 3 runs (68 atoms, 4 k-points, cell with vacuum): 1.8 to 2.7 min each on 16 vCPUs (AMD EPYC), summing to 6.6 min.", "Together these used 18 vCPU-hours and 6 s of an H100.", "These runs were for 4 cuts of its faces together."]}}